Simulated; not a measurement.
{"formula": "CaWO4", "space_group": "I4_1/a", "property": "the elastic constants, and the bulk, shear and Young's moduli", "method": {"name": "small strains, starting from the crystal as relaxed in vdW-DF2", "program": "VASP 6.6.1", "run_in": "vdW-DF2", "as_run": ["VASP strained the relaxed crystal, in vdW-DF2."], "in_general": "The cell is strained slightly along each independent direction, its atoms are relaxed, and the elastic constants are read from the stresses, in the ground state's own method and magnetic order. The moduli are Hill's means for a dense polycrystal at 0 K. They say how a perfect crystal gives at first, and nothing of when it yields or breaks. Our DFT code, VASP or ABINIT gives the forces and stresses, and our own scripts fit the constants to them. Outside our DFT code they also relax the atoms, and they correct VASP's stress for its cutoff."}, "notes": ["VASP strained the relaxed crystal, in vdW-DF2."], "structure": {"origin_choice": 2, "cell": {"a": 5.353, "c": 11.669}, "sites": [["Ca", "4a", 0, 0.25, 0.125], ["W", "4b", 0, 0.25, 0.625], ["O", "16f", 0.1491, 0.0057, 0.7098]], "relaxed_in": "vdW-DF2", "starting_structure": "a measured one from the Crystallography Open Database"}, "values": {"bulk_modulus_in_GPa": 76, "shear_modulus_in_GPa": 36, "Young's_modulus_in_GPa": 94}, "notes_on_the_results": {"notes": ["Elastic constants in GPa (atoms relaxed under strains of about 1%, x along a and y in the plane of a and b): C₁₁ = 135, C₁₂ = 53.3, C₁₃ = 47.5, C₃₃ = 118, C₄₄ = 32.1, C₆₆ = 40.2, C₁₆ = −10.4.", "A polycrystal, by Hill's mean: bulk modulus 75.9 GPa, shear modulus 36.2 GPa, Young's modulus 93.8 GPa, Poisson's ratio 0.29."]}, "run_times": {"this_calculation": ["The learned potential PET-OMat, finite-difference Hessian to precondition DFT's relaxation, 5 runs (12 atoms): 9 to 13 s each on 4 vCPUs (AMD EPYC), summing to 56 s.", "VASP, vdW-DF2 relaxation in a fixed cell for the elastic constants, 5 runs (12 atoms, 128 k-points): from 1.7 min (2 steps) to 11 min (4 steps) on 16 vCPUs, summing to 33 min.", "Together these used 8.9 vCPU-hours."]}}